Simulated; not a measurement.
{"formula": "BeTe", "space_group": "F-43m", "property": "the electronic and static permittivities, Born charges and optical vibrations at Γ", "method": {"name": "the dielectric response, starting from the crystal as relaxed in BLYP", "program": "our DFT code", "run_in": "BLYP", "as_run": ["Our DFT code calculated the response to a field and the vibrations at Γ by perturbation theory in BLYP, for the relaxed crystal. The k-mesh may be coarse for the vibrations. It wasn't refined further, since a small error in their forces would change the static permittivity by under 4%."], "by_quantity": ["birefringence: BLYP, of the electrons alone, at long wavelengths; in size", "refractive index: BLYP, of the electrons alone, at long wavelengths"], "in_general": "Perturbation theory gives the electronic permittivity and, except in most magnets, the Born charges. Where it can't take the ground state's functional, another stands in. Harmonic vibrations give the ions' part. Against measurements, r²SCAN's electronic permittivity was typically 5% off (HSE06's 2%), at worst 31% high or 66% low, and the top frequency 3%. Across 120 crystals, r²SCAN's static permittivity was typically 4% off below 20, and 21% above. Our DFT code gives the electrons' response and force constants. A repeat uses VASP. Our own scripts take slopes where runs give only forces or Berry phases, impose symmetry and sum rules, find the modes, and apply Gonze and Lee's formulas."}, "notes": ["Our DFT code calculated the response to a field and the vibrations at Γ by perturbation theory in BLYP, for the relaxed crystal. The k-mesh may be coarse for the vibrations. It wasn't refined further, since a small error in their forces would change the static permittivity by under 4%."], "values": {"electronic_permittivity": 7.06, "static_permittivity": 8.6, "refractive_index": 2.657, "birefringence": 0, "lowest_optical_vibration_at_Γ_in_cm⁻¹": 421, "highest_vibration_at_Γ_without_the_longitudinal_shift_in_cm⁻¹": 421, "highest_vibration_at_Γ_with_the_longitudinal_shift_in_cm⁻¹": 466}, "structure": {"cell": {"a": 5.751}, "sites": [["Be", "4a", 0, 0, 0], ["Te", "4c", 0.25, 0.25, 0.25]], "relaxed_in": "BLYP", "starting_structure": "a calculated one from the Materials Project"}, "notes_on_the_results": {"notes": ["Electronic permittivity ε∞, with the ions held: 7.06. Well below the gap and above the vibrations, the mean gives a refractive index of 2.657.", "Born charges in e, as means over directions: Be +1.50, Te −1.50.", "Static permittivity, with the ions free and the cell held: 8.61. The ions' part comes from the vibration at 421 cm⁻¹, whose kinetic energy is 93% Be.", "Optical vibrations at Γ, without the longitudinal shift, in cm⁻¹: 421* (×3). Those marked * are infrared-active. With the field that a long polar wave brings, the highest frequency in any direction is 466 cm⁻¹."]}, "run_times": {"this_calculation": ["Our DFT code, BLYP DFPT Γ-point phonons, permittivity and Born charges with their ground state (2 atoms, 6×6×6 k-mesh, 6×6×6 k-mesh for the field's response in a reduced basis): 12 s on 4 vCPUs (Intel Xeon)."]}}